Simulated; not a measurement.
{"formula": "GdBiO3", "space_group": "Cm", "property": "Bader charges", "method": {"name": "r²SCAN, with Bader's analysis of the density", "program": "our DFT code", "known_error": "In our tests on over 100 crystals, our DFT code's and VASP's mean charges of an element differed by 0.01 e in the median, and by about 0.3 e at most, in perchlorates, where our DFT code's match a calculation with all the electrons."}, "notes": ["A Bader charge is not an oxidation state: in a salt it's usually smaller, and in an alloy it also counts how the atoms share the space.", "Our own script averages the atoms' charges, and gives any maximum of the density on a bond between two like atoms of a non-metal or metalloid to those atoms.", "The values leave out spin–orbit coupling.", "The remaining notes are on the crystal's structure and ground state.", "With spin–orbit coupling a gap in r²SCAN is usually too narrow, so it needn't be nearer the real one than the gap without.", "r²SCAN can choose the wrong magnetic order, or give one to a crystal that really has none."], "structure": {"cell": {"a": 8.934, "b": 8.694, "c": 4.452, "beta": 89.48}, "sites": [["Gd", "4b", 0, 0.2441, 0], ["Bi", "2a", 0.1872, 0, 0.5162], ["Bi", "2a", 0.7133, 0, 0.64], ["O", "2a", 0.1074, 0, 0.9812], ["O", "2a", 0.4974, 0, 0.856], ["O", "4b", 0.0345, 0.1859, 0.4924], ["O", "4b", 0.2593, 0.3202, 0.9395]], "relaxed_in": "r²SCAN", "starting_structure": "a calculated one from the Alexandria database"}, "values": {"mean_charges_e": {"Gd": 2.16, "Bi": 1.79, "O": -1.32}, "mean_basin_volumes_Å3": {"Gd": 15.4, "Bi": 23.5, "O": 15.8}}, "ground_state": {"method": "r²SCAN", "program": "our DFT code", "energy_above_hull_meV_per_atom": 72, "magnetic_order": "antiferromagnetic"}, "notes_on_the_results": {"notes": ["The remaining notes are on the crystal's structure and ground state.", "Without spin–orbit coupling, a wide gap in r²SCAN of an oxide of Bi is typically within about 10% of the measured edge of absorption."]}, "run_times": {"this_property": ["Our DFT code, r²SCAN single point with Bader charges (20 atoms, 108 k-points, spin-polarised): 40 s on 16 vCPUs (AMD EPYC)."]}}